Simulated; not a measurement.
{"step": "CH3CHCH2N(CH3)CH3* → CH3CHCH2* + N(CH3)2*", "face": "θ-CuAl₂(101)", "about": "Part of a network of reactions for the thermal atomic layer deposition of CuAl2 on itself. The slab was cut from the crystal at rev-vdW-DF2's lattice (a = 6.044, c = 4.870 Å), and is 6.3 Å thick, with its lowest 42% of atoms held and Al and Cu outermost. In rev-vdW-DF2 its surface energy is 20% above that of the lowest face that was tried, (001), at chemical potentials midway between those of the film's equilibria with its two neighbouring solids. In rev-vdW-DF2's tests of this slab with Cl, CO and an adatom, a finer k-mesh than the energies' moved an energy of adsorption by up to 0.03 eV (2.5%), a wider cell (where the site was the same) by 0.01 eV (1.1%), and more held layers by 0.11 eV (10.4%), where the percentages are of those energies' mean size. By rev-vdW-DF2's static energies this ending would take up more Al even at the film's Al-poor limit, so a lone fragment here binds to a face that would probably be partly covered. The film is taken to be this form of the crystal, though it may grow in another, or be amorphous.", "method": "Plane-wave PAW DFT in our DFT code. rev-vdW-DF2 made the structures and vibrations, from starts that learned potentials proposed, and r²SCAN+rVV10, optB88-vdW and RPBE are single points on those structures. optB88-vdW is close kin to rev-vdW-DF2, so their agreement shows little, and RPBE has no dispersion, so it binds large fragments too weakly. A star marks what is adsorbed. Each fragment is alone in its cell on a clean face, where a film that grows is crowded and rough. Energies are electronic, with no zero-point energy unless they say so. The slab is Al48Cu24, with its lowest 30 atoms held, in a cell of 1.41 nm² by 22.5 Å, with a dipole correction. Its k-mesh is 2×2 shifted for structures and 3×3 shifted for energies, which are extrapolated from a Gaussian smearing of 0.2 eV. Each energy had a search for lower electronic states. rev-vdW-DF2's also tested for a magnet, and the other methods have spin only where it found one. Wavenumbers are with the slab held still, so by the reduced mass the stretch of a bond to one of its atoms is too low, by up to about half where that atom is much the lighter. Reactants and products are each at their lowest found, and apart, from runs that aren't among those timed here. Atoms count as bonded within 1.22 times the sum of their covalent radii plus 0.1 Å, and hollows of different stacking aren't told apart.", "search": "The learned potential PET-MAD began 18 scans and 40 guesses with the bonds half made, and refined the lowest, which it also tried at 24 other places. Another learned potential climbed from 32 copies of the lowest tops. DFT tried 3 of the lowest paths, and a lower one may exist. Moves between sites and conformers are taken to be faster than the step. One calculator jumped between all these structures, which is the likely cause of any warning on its trajectory's energy.", "known_errors": ["Against 15 barriers of small molecules on Ru, Rh, Ir and NiAl, derived from measurements (three are those of functionals that match molecular beams, one of them RPBE), the mean absolute error was 0.41 eV (46% of the mean size) in rev-vdW-DF2, 0.50 (55%) in r²SCAN+rVV10, 0.35 (39%) in optB88-vdW and 0.16 (18%) in RPBE. On average rev-vdW-DF2 put the 7 from the gas 0.56 eV (77%) too low, the 5 splittings on the surface 0.29 eV (31%) too low and the 3 recombinations 0.28 eV (22%) too high. In rev-vdW-DF2, 29 differences between them of over 0.2 eV (0.87 on average) were 58% off, and 86% had the right sign. So rev-vdW-DF2 missed our pass mark (0.2 eV and 25%, with differences under 50% off and 85% right in sign). RPBE met it. Trends between faces are barely tested. No measured case had a halogen, a precursor or a large ligand, or was on Mo or a silicide.", "A random 162 steps were searched again on PET-MAD alone, about three times as hard and from another seed. In rev-vdW-DF2 its top was over 0.1 eV lower (about 14% of a typical barrier) in 24, and that much higher in 11. Only 10 of the lower ones were converged saddles that lead to the products, and those were at most 0.5 eV lower.", "As a test of the program alone, VASP made r²SCAN+rVV10 single points on the same structures for 1099 steps of smaller fragments without spin. Its barriers differed from our DFT code's by a mean 0.004 eV (0.6% of their mean size), and by at most 0.03."], "outcome": "The top is a saddle that was converged on DFT's forces, with a negative curvature along its mode. DFT relaxations from its two sides gave the structures before and after it. Those could stop at 0.05 eV/Å, so either may be a shelf and no true minimum.", "top_above_the_reactants_eV": {"rev-vdW-DF2": 1.13, "r²SCAN+rVV10": 1.07, "optB88-vdW": 1.1, "RPBE": 1.03, "range": "0.10 eV, 9% of their mean size (0.06 eV without RPBE)"}, "reaction_energy_eV": {"rev-vdW-DF2": -0.14, "r²SCAN+rVV10": -0.22, "optB88-vdW": -0.2, "RPBE": -0.25, "range": "0.11 eV, 54% of their mean size (0.08 eV without RPBE)", "signs": "agree"}, "rates": {"about": "By transition-state theory, at kT/h over the highest in free energy of the top and the two sides, with no tunnelling, diffusion or count of equivalent paths. Where two fragments meet, a constant is per site, and is to be multiplied by both coverages. The adsorbate's atoms vibrate harmonically on a rigid slab, with imaginary modes and those under 50 cm⁻¹ raised to that, which understates the entropy of what is loosely bound.", "°C": [200, 300, 400], "forward": {"rev-vdW-DF2_zero_point_change_to_the_top_eV": -0.14, "rev-vdW-DF2_prefactor_over_the_top_at_300_°C_per_s": "1.9e+14", "log10_rate_constant_per_s": {"rev-vdW-DF2": [3.7, 5.6, 7.0], "r²SCAN+rVV10": [4.3, 6.2, 7.5], "optB88-vdW": [3.9, 5.9, 7.2], "RPBE": [4.7, 6.5, 7.8], "range": [1.0, 0.9, 0.8], "range_without_RPBE": [0.6, 0.6, 0.5]}}, "backward": {"rev-vdW-DF2_zero_point_change_to_the_top_eV": 0.01, "rev-vdW-DF2_prefactor_over_the_top_at_300_°C_per_s": "3.1e+13", "log10_rate_constant_per_s": {"rev-vdW-DF2": [-0.2, 2.2, 3.9], "r²SCAN+rVV10": [-0.4, 2.1, 3.8], "optB88-vdW": [-0.6, 1.9, 3.7], "RPBE": [-0.3, 2.2, 3.9], "range": [0.4, 0.3, 0.2], "range_without_RPBE": [0.4, 0.3, 0.2]}}}, "in_rev-vdW-DF2": {"apart": {"CH3CHCH2N(CH3)CH3*": "C to 1 Al; N to 1 Al", "CH3CHCH2*": "C to 1 Al (×2)", "N(CH3)2*": "N to 1 Al and 1 Cu"}, "along_the_path": {"before": {"eV_against_the_top_on_the_structures_mesh": -0.95, "parting_C7–N10_Å": 1.51, "bonded": "C to 1 Cu; N to 1 Al"}, "top": {"eV_against_the_top_on_the_structures_mesh": 0.0, "parting_C7–N10_Å": 2.23, "bonded": "C to 1 Cu; N to 1 Al"}, "after": {"eV_against_the_top_on_the_structures_mesh": -1.01, "parting_C7–N10_Å": 3.71, "bonded": "N to 1 Al and 1 Cu"}}, "at_the_top": {"bonds_to_the_slab_Å": {"C5–Cu(s)": [2.27], "N10–Al(s)": [1.89]}, "own_bonds_Å": {"C1–C5": 1.52, "C5–C7": 1.39, "N10–C11": 1.46, "N10–C15": 1.46}, "bader_charge_e": -0.67, "bader_charges_e": {"C1": 0.03, "C5": -0.14, "C7": 0.02, "N10": -1.24, "C11": 0.32, "C15": 0.31}, "work_function_eV": {"clean": 4.6, "with_it": 3.98}, "d_band_centre_of_the_bonded_atoms_when_clean_eV": -3.3, "largest_move_of_a_slab_atom_Å": 0.3, "wavenumbers_cm-1": "298i 50 57 73 97 116 156 179 200 225 231 259 269 310 377 424 491 674 813 894 912 955 998 1013 1026 1064 1113 1130 1137 1212 1215 1347 1366 1386 1406 1412 1422 1427 1428 1436 1455 1475 2873 2876 2908 2920 2928 2929 2957 2973 2983 2988 3009 3102", "structure_Å": "C1 0.00 0.00 2.63; H2 -0.34 0.91 2.12; H3 1.10 -0.02 2.53; H4 -0.24 0.12 3.70; C5 -0.64 -1.25 2.06; H6 -1.69 -1.17 1.74; C7 -0.32 -2.49 2.61; H8 -0.99 -3.34 2.43; H9 0.30 -2.55 3.51; N10 1.40 -3.62 1.78; C11 1.20 -4.89 2.47; H12 0.36 -5.45 2.02; H13 0.96 -4.71 3.53; H14 2.09 -5.54 2.43; C15 2.56 -2.91 2.31; H16 2.44 -2.72 3.40; H17 3.50 -3.48 2.18; H18 2.69 -1.94 1.80; Cu(s) -0.47 -1.42 -0.19; Al(s) 1.05 -3.39 -0.07"}}, "run_times": ["a search for a fragment's poses with the learned potential PET-MAD (90 atoms): 843 s on 16 vCPUs (Intel Xeon).", "a search for a step's saddles with the learned potential PET-MAD (90 atoms): 938 s on 16 vCPUs (Intel Xeon).", "rev-vdW-DF2 search for a saddle and its ends in our DFT code, with the learned potential PET-MAD choosing the steps (90 atoms): 570 s on 16 vCPUs (AMD EPYC).", "rev-vdW-DF2 relaxation of a slab in our DFT code (72 atoms): 53 s on 16 vCPUs (Intel Xeon).", "rev-vdW-DF2 single point on a slab in our DFT code, with a search for lower electronic states, 3 runs (72 to 90 atoms): 18 to 276 s each on 16 vCPUs (AMD EPYC, Intel Xeon).", "r²SCAN+rVV10 single point on a slab in our DFT code, with a search for lower electronic states, 2 runs (72 to 90 atoms): 152 to 292 s each on 16 vCPUs (Intel Xeon).", "optB88-vdW single point on a slab in our DFT code, with a search for lower electronic states, 2 runs (72 to 90 atoms): 28 to 77 s each on 16 vCPUs (AMD EPYC, Intel Xeon).", "RPBE single point on a slab in our DFT code, with a search for lower electronic states, 2 runs (72 to 90 atoms): 21 to 92 s each on 16 vCPUs (AMD EPYC, Intel Xeon).", "searches for saddles and their ends with a learned potential, and not DFT (90 atoms): 32 s on one shared H100.", "rev-vdW-DF2 force constants of an adsorbate by finite differences in our DFT code, 3 runs (90 atoms): 780 to 1,046 s each on 16 vCPUs (Intel Xeon)."]}